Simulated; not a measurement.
{"formula": "LiCe2In3", "space_group": "P6_3/mmc", "property": "relaxed structure and formation energy", "method": {"name": "r²SCAN", "program": "dft", "known_error": "On alloys and other crystals with few anions or none in our tests, it missed measured formation enthalpies by 0.05 eV per atom and volumes by 1.5% on average. Its competing phases and elements may have used any of our builds. Put on one zero, their energies agreed within 0.13 meV per atom in nine of ten, but about one magnetic run in fifty ended in another state."}, "notes": ["The hull is built from a list of measured and predicted phases of these elements, in the same method. Most of those were relaxed by a learned potential and then loosely by DFT, which in a few left the potential's cell as it was.", "The states at the Fermi level are averaged over about 0.1 eV.", "The formation energy is relative to bcc Li, fcc Ce and tetragonal In.", "Our list of phases has no other structure of this formula, so none was compared.", "r²SCAN leaves the 4f electron of trivalent Ce at the Fermi level, which can make an insulator a metal. A partly filled 4f shell has several states in r²SCAN, and a calculation can end in one that is up to 0.1 eV per atom above the lowest.", "r²SCAN can give a metal moments that are too large, or that the real one lacks, and can choose the wrong order.", "The moment on Ce is the spin alone, without the orbital moment, which opposes the spin and is usually larger."], "caution": "Some of these results are doubtful; see the notes after them.", "values": {"formation_energy_eV_per_atom": -0.519, "energy_above_hull_meV_per_atom": 0, "cohesive_energy_eV_per_atom": 3.31, "band_gap_eV": 0.0, "states_at_fermi_level_per_eV_per_atom": 0.62, "unenhanced_sommerfeld_coefficient_mJ_per_K2_per_mol_of_atoms": 1.47, "density_g_per_cm3": 6.9, "volume_Å3_per_atom": 25.34, "magnetic_order": "antiferromagnetic", "kind_of_order_is_decided_in_this_method": false, "net_moment_μB_per_formula_unit": 0.0, "dimensions_of_bonding": 3, "is_polar": false, "nearest_neighbours_Å": {"Li–In": 2.92, "Ce–Ce": 3.07}, "neighbours": {"Li": "6 In at 2.92 Å and 6 Ce at 3.65 Å [icosahedron]", "Ce": "4 Ce (1 at 3.07 and 3 at 3.88 Å), 9 In (6 at 3.45 and 3 at 3.52 Å) and 3 Li at 3.65 Å", "In": "2 Li at 2.92 Å, 4 In (2 at 3.05 and 2 at 3.15 Å) and 6 Ce (4 at 3.45 and 2 at 3.52 Å) [icosahedron]"}, "lowest_mixture_of_other_formulas": [{"formula": "CeIn", "space_group": "Cmmm", "share_of_atoms": 0.417, "formation_energy_eV_per_atom": -0.544, "structure_is_by_analogy": true}, {"formula": "Ce3In5", "space_group": "Cmcm", "share_of_atoms": 0.333, "formation_energy_eV_per_atom": -0.597, "structure_is_by_analogy": true}, {"formula": "Li2In", "space_group": "Cmcm", "share_of_atoms": 0.25, "formation_energy_eV_per_atom": -0.356, "structure_is_from": "the Materials Project"}], "energy_above_that_mixture_meV_per_atom": -4}, "structure": {"cell": {"a": 6.19, "c": 9.163}, "sites": [["Li", "2a", 0, 0, 0], ["Ce", "4f", "1/3", "2/3", 0.0827], ["In", "6h", 0.8306, 0.6612, 0.25]], "relaxed_in": "r²SCAN", "before_relaxation": {"source": "a calculated one from the Open Quantum Materials Database", "space_group": "P6_3/mmc", "cell": {"a": 6.211, "c": 9.393}, "sites": [["Li", "2a", 0, 0, 0], ["Ce", "4f", "1/3", "2/3", 0.0735], ["In", "6h", 0.8312, 0.6624, 0.25]]}}, "notes_on_the_results": {"notes": ["DFT reaches this structure both by itself and after a learned potential has taken the relaxation's first steps. No distortion of lower symmetry was looked for, except any that an order of spins or orbitals brings, so the crystal may be unstable against one.", "The relaxed crystal is itself among the listed phases, one from OQMD.", "The magnetic order is undecided, since the lowest states are too close to rank with confidence.", "Against the structure on which the magnetic orders were first compared, the lowest one's relaxation strains the crystal by up to 2.5% and shifts atoms by up to 0.09 Å."]}, "run_times": {"relaxation_and_ground_state": ["The learned potential PET-MAD, first guess at the structure, which DFT may not use (12 atoms): 18 s on 4 vCPUs (AMD EPYC).", "r²SCAN single point, 2 runs (12 atoms): 17 s (144 k-points, light settings) and 27 s (48 k-points, spin-polarised) on 4 vCPUs (Intel Xeon).", "r²SCAN single point (24 atoms, 72 k-points, spin-polarised, light settings): 33 s on 16 vCPUs (Intel Xeon).", "r²SCAN relaxation, 8 runs (spin-polarised): from 74 s (12 atoms, 75 k-points, 6 steps) to 47 min (24 atoms, 192 k-points, 4 steps) on 16 vCPUs, summing to 2.1 h.", "r²SCAN single point, 7 runs (12 atoms, spin-polarised): from 96 s (48 k-points) to 9.1 min (144 k-points, light settings) on 4 vCPUs (Intel Xeon), summing to 28 min.", "r²SCAN single point, 11 runs (spin-polarised): from 43 s to 8.6 min (both of those: 24 atoms, 72 k-points, light settings) on 16 vCPUs, summing to 42 min.", "r²SCAN single point, 3 runs (24 atoms, 192 k-points, spin-polarised): 16 to 33 min each on 32 vCPUs (Intel Xeon), summing to 78 min.", "r²SCAN relaxation, with its SCF unconverged (24 atoms, 72 k-points, spin-polarised, 4 steps): 8.5 min on 16 vCPUs (Intel Xeon).", "r²SCAN single point, with its SCF unconverged (24 atoms, 192 k-points, spin-polarised): 14 min on 16 vCPUs (Intel Xeon).", "r²SCAN single point with band energies (24 atoms, 192 k-points, bands at 105 k-points, spin-polarised): 5.9 min on 16 vCPUs (Intel Xeon).", "Together these used 96 vCPU-hours."]}}